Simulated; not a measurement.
{"formula": "BaHfF6", "space_group": "Cmme", "property": "point defect", "of": {"defect": "Nb on Hf's site"}, "method": {"name": "r²SCAN supercell at one k-point, searched from several starting structures in PBEsol, corrected for its size, and set against HSE06's band edges", "program": "VASP 6.6.1, with our DFT code for the band edges and the permittivity, and pydefect 0.10.1 for the correction"}, "notes": ["Charges from +1 to −3 were calculated, in a supercell of 96 atoms whose images lie 10.9 Å apart. There, at one mean-value k-point, away from Γ, VASP relaxed 25 defect structures with PBEsol, and then, with r²SCAN, the best at each charge that the defect held. A relaxation stops, often at its first step in the second functional, once it is predicted to gain under 4 meV more in the first or 8 meV in the second, and that gain is counted. One that runs out of steps may have up to 50 meV left. The size correction (after Kumagai and Oba) uses a static permittivity of 8.2 to 13.3 by axis.", "The band edges are HSE06's, by our DFT code, 9.5 eV apart. Aligned by the mean electrostatic potential, HSE06's valence-band top lies 1.04 eV below r²SCAN's, and its conduction-band bottom 0.51 eV above r²SCAN's, whose gap is 7.98 eV with the supercell's settings. These values leave out spin–orbit coupling, which narrows the ground state's gap by 0.13 eV. Unless it is said below, a deep level stays put while those edges move, so its depth changes by that edge's shift.", "Each charge's spin was chosen at a k-point that splits degenerate levels, and in PBEsol unless another came close there, so a higher one may be the true one. Only the nearest neighbours are listed, so longer bonds may be left out.", "The remaining notes are on the crystal's structure and ground state.", "The gap of a halide in r²SCAN is typically 25 to 35% too narrow, by our tests.", "With spin–orbit coupling a gap in r²SCAN is usually too narrow, so it needn't be nearer the real one than the gap without."], "caution": "Some of these results are doubtful; see the notes after them.", "values": {"stable_charges": null, "transition_levels": null}, "structure": {"cell": {"a": 7.578, "b": 11.487, "c": 5.459}, "sites": [["Ba", "4g", 0, 0.25, 0.4375], ["Hf", "4a", 0.25, 0, 0], ["F", "8m", 0, 0.0656, 0.1571], ["F", "16o", 0.1922, 0.1259, 0.7525]], "relaxed_in": "r²SCAN", "starting_structure": "a calculated one from the Materials Project"}, "ground_state": {"method": "r²SCAN", "program": "our DFT code", "energy_above_hull_meV_per_atom": 9, "magnetic_order": "none"}, "notes_on_the_results": {"notes": ["The defect's levels aren't settled, since at a charge of −2 and −3 a run didn't finish or didn't settle.", "The study goes on without counting those runs of the defect, so none of the numbers below is settled. As the Fermi level rises through the gap, the defect's charge goes from +1 to 0, then −1, then −2, then −3. (+1/0) lies 5.42 eV above the valence-band top and 4.11 eV below the conduction-band bottom. (0/−1) lies 6.88 eV above the valence-band top and 2.65 eV below the conduction-band bottom. (−1/−2) lies 8.46 eV above the valence-band top and 1.06 eV below the conduction-band bottom. (−2/−3) lies 8.78 eV above the valence-band top and 0.75 eV below the conduction-band bottom. A missing state could only deepen the donor level.", "At a charge of +1, it has 8 F at 1.95 to 2.13 Å, where Hf had 8 F at 2.03 to 2.21 Å. At a charge of 0, with one unpaired electron and 93% of the atoms' spin on one Nb, it has 8 F at 2.04 to 2.18 Å, where Hf had 8 F at 2.03 to 2.21 Å. At a charge of −1, with two unpaired electrons and 94% of the atoms' spin on one Nb, it has 8 F at 2.14 to 2.35 Å, where Hf had 8 F at 2.03 to 2.21 Å. At a charge of −2, with three unpaired electrons and 94% of the atoms' spin on one Nb, it has 6 F at 2.20 to 2.26 Å, where Hf had 8 F at 2.03 to 2.21 Å (of which 2 F are now 2.87 to 3.22 Å away), and one F atom has moved 1.3 Å away from the defect's site. At a charge of −3, with two unpaired electrons and 89% of the atoms' spin on one Nb, it has 6 F at 2.18 to 2.46 Å, where Hf had 8 F at 2.03 to 2.21 Å (of which 2 F are now 3.10 to 3.24 Å away), and lies 0.4 Å off the site, and 2 F atoms have moved 1.2 to 1.5 Å off their sites.", "Formation energy, not settled: 0.62 eV with the Fermi level in mid-gap (−4.14 eV at the valence-band top and −3.18 eV at the conduction-band bottom), under the conditions of growth that favour the defect most, with chemical potentials, counted from the elements at 0 K, of −0.46 eV for Nb and −4.19 eV for Hf, in equilibrium with solid Ba₂HfF₈ (structure by analogy), solid HfF₄ (structure by analogy), solid Nb₂F₅ from the Materials Project and solid BaNbF₇ (structure by analogy). Where the energy is below zero, the defect would form until it had moved the Fermi level.", "At a charge of 0 the defect can capture a hole from the valence-band top, which frees 5.42 eV. Its luminescence isn't settled, since its levels aren't, so these numbers are only for information. The atoms then move, by 3.1 amu^½ Å in mass-weighted distance, and give 1.42 eV to phonons, so the emission peaks at 4.00 eV. Of that relaxation, 0.56 eV is the correction for the cell's size, mostly for the ions' polarisation beyond it. The motion and its forces are only those within the cell. By the forces that set off that motion, the phonons' mean energy is 56 meV, and so the Huang–Rhys factor is 25. That makes the band 0.67 eV wide at half its height in the cold, and 0.75 eV at 300 K. The two states' parabolas cross 2.8 eV up, which is the classical barrier to capture without light. Any error in HSE06's gap passes into these energies.", "At a charge of −2 and −3 at least one starting structure didn't settle, or rearranged the whole cell, and is left out. Where Nb has a partly filled d or f shell, its levels are less sure, since r²SCAN misplaces such a shell.", "The remaining notes are on the crystal's structure and ground state.", "The crystal lies 9 meV per atom above another structure of this formula, one built by analogy with a form of BaZrF₆, in space group P2_1/c."], "on_the_method": {"known_error": "Twenty donors' levels were 0.15 eV from measured ones on average, but the seven deeper than 0.1 eV were 0.4 off and the worst 1.4; formation energies were 0.5 eV off for Schottky and Frenkel pairs, nearly all in halides, and a like calculation of neutral oxygen vacancies was 0.8 eV off."}}, "run_times": {"this_property": ["Our DFT code, r²SCAN single point (16 atoms, 48 k-points): 10 s on 4 vCPUs (AMD EPYC).", "Our DFT code, HSE06 single point with band energies (16 atoms, 36 k-points, bands at 4 k-points): 68 s on 16 vCPUs (AMD EPYC).", "Our DFT code, r²SCAN single point with band energies (16 atoms, 90 k-points, bands at 4 k-points): 14 s on 4 vCPUs (AMD EPYC).", "Our DFT code, r²SCAN DFPT Γ-point phonons, permittivity and Born charges with their ground state (16 atoms, 48 k-points, further k-points of its own for the field's response): 31 s on 16 vCPUs (AMD EPYC).", "pydefect, finite-size charge corrections, 25 runs: 2 to 3 s each on 4 vCPUs, summing to 58 s.", "Its runs, timed or not, include those on the perfect crystal, and any on an element, but not those behind its hull of competing phases."]}}